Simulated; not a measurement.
{"formula": "SrIr3Sn2", "space_group": "P6/mmm", "property": "electric field gradients and quadrupole couplings", "method": {"name": "r²SCAN", "program": "dft", "known_error": "These runs use's own PAW data, which differ from the ground state's."}, "notes": ["The gradients are for atoms at rest. Vzz is the tensor's principal value of largest size. A coupling is the size of eQVzz/h, for the isotope's tabulated quadrupole moment Q (Stone, IAEA, INDC(NDS)-0833, 2021).", "Spin–orbit coupling is left out, which can move the gradients at and beside Ir and Sn. In our tests it moved some heavy elements' by next to nothing, and Bi's in Bi₂Se₃ by over half."], "caution": "Some of these results are doubtful; see the notes after them.", "values": {"sites": {"Sr": {"Vzz_1e21_V_per_m2": 1.06, "asymmetry": 0.0, "isotope": "87Sr", "quadrupole_coupling_size_MHz": 7.84, "highest_NQR_line_MHz": 1.31}, "Ir": {"Vzz_1e21_V_per_m2": 8.1, "asymmetry": 0.07, "Vzz_axis": "along c", "isotope": "191Ir", "quadrupole_coupling_size_MHz": 160, "highest_NQR_line_MHz": 79.9}, "Sn": {"Vzz_1e21_V_per_m2": -15.1, "asymmetry": 0.0}}}, "structure": {"cell": {"a": 5.868, "c": 4.092}, "sites": [["Sr", "1a", 0, 0, 0], ["Ir", "3g", 0.5, 0, 0.5], ["Sn", "2c", "1/3", "2/3", 0]], "relaxed_in": "r²SCAN", "starting_structure": "a calculated one from the Alexandria database"}, "ground_state": {"method": "r²SCAN", "program": "dft", "energy_above_hull_meV_per_atom": 89, "magnetic_order": "none"}, "notes_on_the_results": {"notes": ["At Ir, a coarser mesh of k-points changes the gradient by 6%.", "By Löwdin's projections in the DFT code, Ir's d orbitals hold 8.22 electrons, and dxy + dx²−y² − (dxz + dyz)/2 − dz² is −0.03, with z along the axis of Vzz. These counts move charge from anions to cations, so they compare only between sites with like neighbours, and to about 0.03 electron. A positive imbalance makes Vzz more positive, but uneven p orbitals, which aren't counted, often outweigh it.", "The gradient at Ir is less sure than the known error says.", "At Sr and Sn, a coarser mesh of k-points may change the gradient by up to a quarter, or by 0.04 × 10²¹ V/m² where it is small."]}, "run_times": {"this_property": ["r²SCAN single point with electric field gradients (6 atoms, 3,920 k-points): 73 s on 4 vCPUs (Intel Xeon).", "r²SCAN single point with electric field gradients on a coarser k-mesh as a check (6 atoms, 1,936 k-points): 33 s on 4 vCPUs (Intel Xeon).", "r²SCAN single point (6 atoms, 972 k-points): 15 s on 4 vCPUs (Intel Xeon).", "Together these used 8.1 vCPU-minutes."]}}